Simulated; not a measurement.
{"formula": "Ba4TiP4", "space_group": "P-43n", "property": "electronic permittivity and Born charges", "method": {"name": "HSE06 perturbation theory, with the ions held, on the structure from r²SCAN+rVV10", "program": "dft", "known_error": "In our tests of HSE06 on 19 crystals without moments, the electronic permittivity was typically 2% from the measured one, and at worst 35% too low."}, "notes": ["The indices and the reflectance, at normal incidence, hold well below the gap and above the vibrations, and the polarisability is by Clausius and Mossotti's relation.", "Tensors have x along a and y in the plane of a and b, and a Born tensor is that of the atom at its site's listed position, with a row for each direction of the field. An element's sites are numbered in the structure's order.", "The structure's stability wasn't tested in HSE06.", "The remaining notes are on the crystal's structure and ground state.", "The gap in r²SCAN+rVV10 is typically 20 to 30% too narrow, by our tests."], "caution": "Some of these results are doubtful; see the notes after them.", "structure": {"cell": {"a": 13.169}, "sites": [["Ba", "8e", 0.1493, 0.1493, 0.1493], ["Ba", "24i", 0.0911, 0.3508, 0.8634], ["Ti", "2a", 0, 0, 0], ["Ti", "6c", 0.25, 0.5, 0], ["P", "8e", 0.3952, 0.3952, 0.3952], ["P", "24i", 0.1039, 0.3501, 0.6109]], "relaxed_in": "r²SCAN+rVV10", "starting_structure": "a measured one from the Crystallography Open Database"}, "values": {"electronic_permittivity": 7.37, "refractive_index": 2.71, "principal_refractive_indices": [2.715, 2.715, 2.715], "birefringence": 0.0, "reflectance_below_the_gap": 0.213, "electronic_polarisability_Å3_per_formula_unit": 46.3, "electronic_permittivity_tensor": [[7.37, 0, 0], [0, 7.37, 0], [0, 0, 7.37]], "born_charges_e": [{"site": "Ba1", "mean": 2.64, "tensor": [[2.64, 0.42, 0.01], [0.01, 2.64, 0.42], [0.42, 0.01, 2.64]]}, {"site": "Ba2", "mean": 2.63, "tensor": [[2.63, 0.44, 0.42], [0.04, 2.69, 0.41], [0.12, 0.17, 2.58]]}, {"site": "Ti1", "mean": 2.57}, {"site": "Ti2", "mean": 2.72, "tensor": [[2.6, 0, 0], [0, 2.78, 0.03], [0, -0.03, 2.78]]}, {"site": "P1", "mean": -3.25, "tensor": [[-3.25, -0.69, -0.76], [-0.76, -3.25, -0.69], [-0.69, -0.76, -3.25]]}, {"site": "P2", "mean": -3.32, "tensor": [[-3.32, -0.86, -0.84], [-0.88, -3.34, -0.83], [-0.97, -0.8, -3.32]]}]}, "ground_state": {"method": "r²SCAN+rVV10", "program": "dft", "energy_above_hull_meV_per_atom": 0, "magnetic_order": "none"}, "notes_on_the_results": {"notes": ["Where the gap without exact exchange is narrow or closed, as it is here, HSE06's electronic permittivity can be far off."]}, "run_times": {"this_property": ["HSE06 single point (72 atoms, 4 k-points): 1.9 min on 16 vCPUs (Intel Xeon).", "HSE06 DFPT permittivity and Born charges with their ground state (72 atoms, 4 k-points, further k-points of its own for the field's response): 12 min on 32 vCPUs (Intel Xeon).", "Together these used 7.0 vCPU-hours."]}}